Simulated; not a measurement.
{"formula": "Ca2RhIn8", "space_group": "P4/mmm", "property": "relaxed structure and formation energy", "method": {"name": "r²SCAN", "program": "dft", "known_error": "On alloys and other crystals with few anions or none in our tests, it missed measured formation enthalpies by 0.05 eV per atom and volumes by 1.5% on average. Its competing phases and elements may have used any of our builds. Put on one zero, their energies agreed within 0.13 meV per atom in nine of ten, but about one magnetic run in fifty ended in another state."}, "notes": ["A learned potential took the relaxation's first steps, and DFT finished it. No distortion of lower symmetry was looked for, except any that an order of spins or orbitals brings, so the crystal may be unstable against one.", "The hull is built from a list of measured and predicted phases of these elements, in the same method. Most of those were relaxed by a learned potential and then loosely by DFT, which in a few left the potential's cell as it was.", "In our tests the cohesive energies of 22 transition metals missed by 0.4 eV per atom on average, and a compound carries its elements' errors in proportion.", "The states at the Fermi level are averaged over about 0.1 eV.", "A label such as In1 counts that element's sites, in the structure's order.", "The formation energy is relative to fcc Ca, fcc Rh and tetragonal In.", "Our list of phases has no other structure of this formula, so none was compared."], "structure": {"cell": {"a": 4.656, "c": 12.226}, "sites": [["Ca", "2g", 0, 0, 0.307], ["Rh", "1a", 0, 0, 0], ["In", "2e", 0, 0.5, 0.5], ["In", "2h", 0.5, 0.5, 0.306], ["In", "4i", 0, 0.5, 0.1214]], "relaxed_in": "r²SCAN", "before_relaxation": {"source": "a calculated one, made by putting other elements into a structure from the Materials Project or the Crystallography Open Database and relaxing it with the learned potential PET-OMat", "space_group": "P4/mmm", "cell": {"a": 4.723, "c": 12.272}, "sites": [["Ca", "2g", 0, 0, 0.3077], ["Rh", "1a", 0, 0, 0], ["In", "2e", 0, 0.5, 0.5], ["In", "2h", 0.5, 0.5, 0.3081], ["In", "4i", 0, 0.5, 0.1217]]}}, "values": {"formation_energy_eV_per_atom": -0.448, "energy_above_hull_meV_per_atom": 19, "cohesive_energy_eV_per_atom": 3.07, "band_gap_eV": 0.0, "states_at_fermi_level_per_eV_per_atom": 0.37, "unenhanced_sommerfeld_coefficient_mJ_per_K2_per_mol_of_atoms": 0.87, "density_g_per_cm3": 6.9, "volume_Å3_per_atom": 24.1, "magnetic_order": "none", "dimensions_of_bonding": 3, "is_polar": false, "nearest_neighbours_Å": {"Rh–In": 2.76, "In–In": 2.97, "Ca–In": 3.25}, "neighbours": {"Ca": "12 In (4 at 3.25, 4 at 3.29 and 4 at 3.32 Å)", "Rh": "8 In at 2.76 Å [cube]", "In1": "8 In (4 at 3.29 and 4 at 3.32 Å) and 4 Ca at 3.32 Å [cuboctahedron]", "In2": "8 In (4 at 3.24 and 4 at 3.32 Å) and 4 Ca at 3.29 Å [cuboctahedron]", "In3": "2 Rh at 2.76 Å, 7 In (1 at 2.97, 2 at 3.24 and 4 at 3.29 Å) and 2 Ca at 3.25 Å"}, "shortest_distances_of_other_pairs_Å": {"Ca–Rh": 3.75}, "lowest_mixture_of_other_formulas": [{"formula": "CaIn2", "space_group": "P6_3/mmc", "share_of_atoms": 0.545, "formation_energy_eV_per_atom": -0.594, "structure_is_from": "the Materials Project"}, {"formula": "Rh2In9", "space_group": "P2_1/c", "share_of_atoms": 0.333, "formation_energy_eV_per_atom": -0.286, "structure_is_by_analogy": true}, {"formula": "RhIn3", "space_group": "P4_2/mnm", "share_of_atoms": 0.121, "formation_energy_eV_per_atom": -0.392, "structure_is_from": "the Materials Project"}], "energy_above_that_mixture_meV_per_atom": 19}, "notes_on_the_results": {"notes": ["The relaxed crystal is itself among the listed phases, one from Alexandria.", "No moments survive from a start with parallel spins."]}, "run_times": {"relaxation_and_ground_state": ["The learned potential PET-MAD, first guess at the structure, which DFT may not use (11 atoms): 10 s on 4 vCPUs (Intel Xeon).", "r²SCAN single point, 4 runs (11 atoms): from 11 s (128 k-points, light settings) to 22 s (324 k-points) on 4 vCPUs (AMD EPYC), summing to 66 s.", "r²SCAN relaxation (11 atoms, 144 k-points, 5 steps): 11 s on 16 vCPUs (AMD EPYC).", "r²SCAN single point with band energies (11 atoms, 196 k-points, bands at 104 k-points): 12 s on 16 vCPUs (AMD EPYC).", "Together these used 11 vCPU-minutes."]}}